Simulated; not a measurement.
{"formula": "Ca2CdTeO6", "space_group": "P2_1/c", "property": "electronic permittivity and Born charges", "method": {"name": "HSE06 perturbation theory, with the ions held, on the structure from r²SCAN", "program": "dft", "known_error": "In our tests of HSE06 on 19 crystals without moments, the electronic permittivity was typically 2% from the measured one, and at worst 35% too low."}, "notes": ["The indices and the reflectance, at normal incidence, hold well below the gap and above the vibrations, and the polarisability is by Clausius and Mossotti's relation. A single permittivity is a mean over directions, and the single index and the reflectance follow from the mean electronic permittivity. The principal indices are listed lowest first, and the birefringence is their spread.", "Tensors have x along a and y in the plane of a and b, and a Born tensor is that of the atom at its site's listed position, with a row for each direction of the field. An element's sites are numbered in the structure's order.", "The structure's stability wasn't tested in HSE06.", "The values leave out spin–orbit coupling.", "The remaining notes are on the crystal's structure and ground state.", "The gap in r²SCAN is typically 20 to 30% too narrow, by our tests."], "values": {"electronic_permittivity": 3.63, "refractive_index": 1.9, "principal_refractive_indices": [1.894, 1.907, 1.914], "birefringence": 0.02, "reflectance_below_the_gap": 0.097, "electronic_polarisability_Å3_per_formula_unit": 14.3, "electronic_permittivity_tensor": [[3.63, 0, 0.02], [0, 3.66, 0], [0.02, 0, 3.59]], "born_charges_e": [{"site": "Ca", "mean": 2.43, "tensor": [[2.47, 0.07, 0.07], [0.18, 2.47, 0.02], [-0.02, 0.11, 2.35]]}, {"site": "Cd", "mean": 2.62, "tensor": [[2.56, 0.15, -0.18], [-0.1, 2.7, 0.05], [0.21, 0.11, 2.6]]}, {"site": "Te", "mean": 5.02, "tensor": [[5.05, 0.29, 0.49], [-0.2, 5.05, 0.04], [-0.31, -0.14, 4.98]]}, {"site": "O1", "mean": -2.07, "tensor": [[-2.36, 0.43, -0.17], [0.53, -2.12, 0.06], [-0.09, 0.02, -1.73]]}, {"site": "O2", "mean": -2.1, "tensor": [[-2.01, -0.5, -0.23], [-0.43, -2.54, -0.34], [-0.12, -0.28, -1.74]]}, {"site": "O3", "mean": -2.08, "tensor": [[-1.89, 0.07, 0.18], [0.16, -1.68, 0.16], [0.28, 0.18, -2.66]]}]}, "structure": {"cell": {"a": 5.541, "b": 5.798, "c": 9.644, "beta": 124.38}, "sites": [["Ca", "4e", 0.2279, 0.058, 0.7452], ["Cd", "2a", 0, 0, 0], ["Te", "2d", 0.5, 0, 0.5], ["O", "4e", 0.1656, 0.1772, 0.4503], ["O", "4e", 0.2608, 0.7247, 0.4296], ["O", "4e", 0.3885, 0.0547, 0.2733]], "relaxed_in": "r²SCAN", "starting_structure": "a calculated one from the Open Quantum Materials Database"}, "ground_state": {"method": "r²SCAN", "program": "dft", "energy_above_hull_meV_per_atom": 0, "magnetic_order": "none"}, "run_times": {"this_property": ["HSE06 single point (20 atoms, 24 k-points): 20 s on 16 vCPUs (AMD EPYC).", "HSE06 DFPT permittivity and Born charges with their ground state (20 atoms, 24 k-points, further k-points of its own for the field's response): 1.9 min on 16 vCPUs (AMD EPYC).", "Together these used 36 vCPU-minutes."]}}